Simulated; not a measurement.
{"series": "The Σ11 (441)/(-2-25)[1-10] asymmetric tilt boundary in bcc crystals", "what_changes": "the crystal", "about": "These values are gathered from the members' own records, and the series may have further members that aren't given here. A pair of members is compared in the methods that have both. The methods disagree on it if two put it in opposite orders, each by more than any stated margin, and it's otherwise too close to tell if one is within that margin. Signs are counted likewise. A percentage is null where the mean size is within the margin. Agreement between methods doesn't show that they're right.", "quantities": [{"quantity": "the boundary's energy, in J/m²", "methods_and_checks": ["DFT at 0 K in the DFT code, on the lowest form that a search with potentials found, but for any that was set aside. r²SCAN relaxed it, and PBEsol and RPBE are single points, scaled to their own bulk volumes. The parted faces keep the boundary's repeat, with no larger reconstruction, and may keep part of the boundary. This sort missed its lab check, of clean boundaries in metals. The median of three of our higher-energy boundaries stood for a polycrystal. The energies were measured hot, and ours are at 0 K. Works of separation are unchecked."], "members": [{"member": "Mo", "r²SCAN": 2.193, "PBEsol": 2.133, "RPBE": 1.953}, {"member": "Ta", "note": "The grains are distorted even in their middles (an atom's neighbours lie up to 0.19 Å from their places), so the two boundaries interact. ", "r²SCAN": 1.458, "PBEsol": 1.504, "RPBE": 1.356}, {"member": "W", "r²SCAN": 2.847, "PBEsol": 2.713, "RPBE": 2.525}], "agreement": {"margin": 0.02, "all methods": {"on_each_member's_sign": {"agree": 3, "disagree": 0}, "on_each_pair's_order": {"agree": 3, "disagree": 0}}, "PBEsol against r²SCAN": {"on_each_member's_sign": {"agree": 3, "disagree": 0}, "on_each_pair's_order": {"agree": 3, "disagree": 0}, "mean_difference": -0.0493, "mean_absolute_difference_as_percent_of_the_mean_size": 3.7, "mean_absolute_difference_in_changes_between_members_as_percent_of_their_mean_size": 13.0}, "RPBE against r²SCAN": {"on_each_member's_sign": {"agree": 3, "disagree": 0}, "on_each_pair's_order": {"agree": 3, "disagree": 0}, "mean_difference": -0.221, "mean_absolute_difference_as_percent_of_the_mean_size": 10.2, "mean_absolute_difference_in_changes_between_members_as_percent_of_their_mean_size": 15.8}}}, {"quantity": "the work of separation, in J/m²", "methods_and_checks": ["DFT at 0 K in the DFT code, on the lowest form that a search with potentials found, but for any that was set aside. r²SCAN relaxed it, and PBEsol and RPBE are single points, scaled to their own bulk volumes. The parted faces keep the boundary's repeat, with no larger reconstruction, and may keep part of the boundary. This sort missed its lab check, of clean boundaries in metals. The median of three of our higher-energy boundaries stood for a polycrystal. The energies were measured hot, and ours are at 0 K. Works of separation are unchecked."], "members": [{"member": "Mo", "r²SCAN": 4.3, "PBEsol": 4.59, "RPBE": 3.7}, {"member": "Ta", "note": "The grains are distorted even in their middles (an atom's neighbours lie up to 0.19 Å from their places), so the two boundaries interact. ", "r²SCAN": 4.22, "PBEsol": 4.27, "RPBE": 3.59}, {"member": "W", "r²SCAN": 4.86, "PBEsol": 5.07, "RPBE": 4.22}], "agreement": {"margin": 0.04, "all methods": {"on_each_member's_sign": {"agree": 3, "disagree": 0}, "on_each_pair's_order": {"agree": 3, "disagree": 0}}, "PBEsol against r²SCAN": {"on_each_member's_sign": {"agree": 3, "disagree": 0}, "on_each_pair's_order": {"agree": 3, "disagree": 0}, "mean_difference": 0.183, "mean_absolute_difference_as_percent_of_the_mean_size": 4.1, "mean_absolute_difference_in_changes_between_members_as_percent_of_their_mean_size": 37.5}, "RPBE against r²SCAN": {"on_each_member's_sign": {"agree": 3, "disagree": 0}, "on_each_pair's_order": {"agree": 3, "disagree": 0}, "mean_difference": -0.623, "mean_absolute_difference_as_percent_of_the_mean_size": 14.0, "mean_absolute_difference_in_changes_between_members_as_percent_of_their_mean_size": 6.3}}}, {"quantity": "the excess volume, in Å³/Å²", "methods_and_checks": ["DFT at 0 K in the DFT code, on the lowest form that a search with potentials found, but for any that was set aside. r²SCAN relaxed it, and PBEsol and RPBE are single points, scaled to their own bulk volumes. The parted faces keep the boundary's repeat, with no larger reconstruction, and may keep part of the boundary. This sort missed its lab check, of clean boundaries in metals. The median of three of our higher-energy boundaries stood for a polycrystal. The energies were measured hot, and ours are at 0 K. Works of separation are unchecked."], "members": [{"member": "Mo", "r²SCAN": 0.26}, {"member": "Ta", "note": "The grains are distorted even in their middles (an atom's neighbours lie up to 0.19 Å from their places), so the two boundaries interact. ", "r²SCAN": 0.15}, {"member": "W", "r²SCAN": 0.31}]}]}